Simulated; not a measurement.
{"fragment": "SiBr2N(CH3)2", "formula": "SiC2H6NBr2", "face": "C54-TiSi₂(111)", "about": "Part of a network of reactions for the thermal atomic layer deposition of TiSi2 on itself. The slab was cut from the crystal at rev-vdW-DF2's lattice (a = 4.805, b = 8.267, c = 8.541 Å), and is 6.9 Å thick, with its lowest 42% of atoms held and Si outermost. In rev-vdW-DF2 it had the lowest surface energy of 26 endings of 9 low-index faces that aren't polar, each in its smallest cell, at chemical potentials midway between those of the film's equilibria with its two neighbouring solids. In rev-vdW-DF2's tests of this slab with Cl, CO and an adatom, a finer k-mesh than the energies' moved an energy of adsorption by up to 0.01 eV (1.1%), a wider cell (where the site was the same) by 0.006 eV (0.5%), and more held layers by 0.04 eV (3.5%), where the percentages are of those energies' mean size. The film is taken to be this form of the crystal, though it may grow in another, or be amorphous.", "method": "Plane-wave PAW DFT. rev-vdW-DF2 made the structures and vibrations, from starts that learned potentials proposed, and r²SCAN+rVV10, optB88-vdW and RPBE are single points on those structures. optB88-vdW is close kin to rev-vdW-DF2, so their agreement shows little, and RPBE has no dispersion, so it binds large fragments too weakly. A star marks what is adsorbed. Each fragment is alone in its cell on a clean face, where a film that grows is crowded and rough. Energies are electronic, with no zero-point energy unless they say so. The slab is Ti24Si48, with its lowest 30 atoms held, in a cell of 1.36 nm² by 25 Å, with a dipole correction. Its k-mesh is 2×2 shifted for structures and 3×3 for energies, which are extrapolated from a Gaussian smearing of 0.2 eV. Each energy had a search for lower electronic states. rev-vdW-DF2's also tested for a magnet, and the other methods have spin only where it found one. Free molecules and solids were relaxed in rev-vdW-DF2 too, in cells and meshes of their own, and each method has one cutoff for them and the slab. Atoms count as bonded within 1.22 times the sum of their covalent radii plus 0.1 Å, and hollows of different stacking aren't told apart. Wavenumbers are with the slab held still, so by the reduced mass the stretch of a bond to one of its atoms is too low, by up to about half where that atom is much the lighter.", "search": "The learned potential PET-MAD relaxed 112 starts, which were made by docking it at random sites. It then tried 96 changes to the lowest. Another learned potential relaxed 144 more starts. DFT relaxed 5 of the proposed structures.", "known_errors": ["Against 9 binding energies of H, O and small molecules on Ru, Rh and Ir, derived from measurements, the mean absolute error was 0.33 eV (29% of the mean size) in rev-vdW-DF2, 0.49 (43%) in r²SCAN+rVV10, 0.33 (29%) in optB88-vdW and 0.29 (25%) in RPBE. In rev-vdW-DF2, all of them were too strong. RPBE's error is mostly that of NH₃ and two alkanes, which it binds too weakly or not at all. In rev-vdW-DF2, 7 differences between them of over 0.2 eV (0.61 on average) were 25% off, and 100% had the right sign. So rev-vdW-DF2 missed our pass mark (0.2 eV and 25%, with differences under 50% off and 85% right in sign). Trends between faces are barely tested. No measured case had a halogen, a precursor or a large ligand, or was on Mo or a compound.", "A random 75 early fragments were searched again, about three times as hard and from another seed. In rev-vdW-DF2 that found a state over 0.1 eV lower (3% of a mean formation energy) in 6 of them, by at most 0.8 eV. The larger ones among them had had about 50 to 65 starts on PET-MAD, where later ones have 112."], "first_starts_that_became_something_else_on_PET-MAD": {"SiBrN(CH3)2* + Br*": 13, "SiN(CH3)2* + 2 Br*": 4}, "formation_energy_eV": {"reaction": "2 CH4(g) + NH3(g) + SiH4(g) + 2 HBr(g) → SiBr2N(CH3)2* + 5.5 H2(g)", "rev-vdW-DF2": -1.61, "r²SCAN+rVV10": -1.41, "optB88-vdW": -1.71, "RPBE": 0.39, "range": "2.10 eV, 164% of their mean size (0.30 eV without RPBE)", "signs": "differ, but only by RPBE's"}, "in_rev-vdW-DF2": {"bonded": "N to 1 Si; Si to 1 Si and 1 Ti", "bonds_to_the_slab_Å": {"N5–Si(s)": [1.99], "Si10–Ti(s)": [2.55], "Si10–Si(s)": [2.77]}, "own_bonds_Å": {"C1–N5": 1.49, "N5–C6": 1.48, "N5–Si10": 1.93, "Si10–Br11": 2.31, "Si10–Br12": 2.3}, "bader_charge_e": -0.63, "bader_charges_e": {"C1": 0.29, "N5": -1.49, "C6": 0.28, "Si10": 1.43, "Br11": -0.65, "Br12": -0.65}, "work_function_eV": {"clean": 4.68, "with_it": 4.53}, "d_band_centre_of_the_bonded_atoms_when_clean_eV": 1.13, "largest_move_of_a_slab_atom_Å": 0.22, "wavenumbers_cm-1": "21 45 48 68 75 120 138 181 193 206 256 264 284 351 371 390 465 502 870 1007 1069 1098 1140 1203 1385 1411 1419 1423 1439 1444 2924 2932 2999 3002 3021 3040", "poses_and_their_eV_above_it_on_the_structures_mesh": [["N to 1 Si; Si to 1 Si and 1 Ti", 0.0], ["N to 1 Si; Si to 1 Si and 1 Ti", 0.02], ["N to 1 Si; Si to 2 Si and 1 Ti", 0.35], ["N to 1 Si; Si to 1 Si", 0.62], ["N to 1 Si; Si to 2 Si", 0.67]], "structure_Å": "C1 0.00 0.00 2.90; H2 -0.11 -0.36 3.93; H3 0.74 0.82 2.86; H4 -0.97 0.37 2.54; N5 0.48 -1.10 2.03; C6 1.85 -1.50 2.46; H7 2.52 -0.63 2.37; H8 2.23 -2.30 1.81; H9 1.82 -1.86 3.50; Si10 -0.70 -2.55 1.58; Br11 -2.59 -1.98 2.77; Br12 0.08 -4.29 2.85; Si(s) 0.48 -0.51 0.13; Ti(s) -0.83 -2.55 -0.97"}, "run_times": ["a search for a fragment's poses with the learned potential PET-MAD (84 atoms): 546 s on 16 vCPUs (Intel Xeon).", "relaxations with a learned potential, and not DFT (84 atoms): 10 s on one shared H100.", "rev-vdW-DF2 relaxation of a slab, 6 runs (72 to 84 atoms): 25 to 130 s each on 16 vCPUs (AMD EPYC, Intel Xeon).", "rev-vdW-DF2 single point on a slab, with a search for lower electronic states, 3 runs (72 to 84 atoms): 14 to 272 s each on 16 vCPUs (AMD EPYC).", "r²SCAN+rVV10 single point on a slab, with a search for lower electronic states, 2 runs (72 to 84 atoms): 85 to 178 s each on 16 vCPUs (AMD EPYC, Intel Xeon).", "optB88-vdW single point on a slab, with a search for lower electronic states, 2 runs (72 to 84 atoms): 27 to 34 s each on 16 vCPUs (AMD EPYC).", "RPBE single point on a slab, with a search for lower electronic states, 2 runs (72 to 84 atoms): 19 to 32 s each on 16 vCPUs (AMD EPYC).", "rev-vdW-DF2 force constants of an adsorbate by finite differences in the DFT code, 2 runs (84 atoms): 491 to 1,502 s each on 16 vCPUs (AMD EPYC, Intel Xeon)."]}